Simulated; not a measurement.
{"formula": "RaPt2O6", "space_group": "P-31m", "property": "band gap", "method": {"name": "HSE06, without phonons or spin–orbit coupling", "program": "dft", "known_error": "In our tests HSE06 left no gap in two magnets that are measured to have one of about 1 eV or more."}, "notes": ["The calculation keeps the crystal's symmetry, so it could miss a gap that needs orbitals or charges to order, or atoms to pair.", "Spin–orbit coupling, which is left out, can open a gap in a partly filled 4d or 5d shell.", "The remaining notes are on the crystal's structure and ground state.", "Nearly all the compounds of Ra from which the hull is built are copies of like elements' compounds, so a missing competing phase is likelier than usual.", "Without a U, r²SCAN can turn an insulating oxide or halide with moments into a metal.", "The magnetic orders were compared without spin–orbit coupling, which is strong on Pt, and can change which is lowest.", "r²SCAN can give a metal moments that are too large, or that the real one lacks, and can choose the wrong order."], "values": {"band_gap_eV": 0.0, "sizes_of_the_largest_moments_within_atomic_spheres_μB": {"Pt": 0.31, "O": 0.18}}, "structure": {"cell": {"a": 5.286, "c": 5.905}, "sites": [["Ra", "1a", 0, 0, 0], ["Pt", "2d", "1/3", "2/3", 0.5], ["O", "6k", 0.3798, 0, 0.3158]], "relaxed_in": "r²SCAN", "starting_structure": "a guess, made by putting other elements into another crystal's structure, with its cell estimated from like compounds, by learned potentials and a fit to DFT's volumes"}, "ground_state": {"method": "r²SCAN", "program": "dft", "energy_above_hull_meV_per_atom": 18, "band_gap_eV": 0.0, "band_gap_with_spin_orbit_eV": 0.0, "magnetic_order": "antiferromagnetic"}, "notes_on_the_results": {"notes": ["The bands touch, cross or nearly do, so any gap is under 0.05 eV.", "The band edges aren't followed once the gap has closed, so how far the bands overlap or have crossed is unknown.", "The remaining notes are on the crystal's structure and ground state.", "Spin–orbit coupling takes the ground state's density of states at the Fermi level from 0.09 to 0.41 per eV per atom."]}, "run_times": {"this_property": ["HSE06 single point with band energies, 4 runs (18 atoms, 32 k-points, spin-polarised): from 50 s (bands at 2 k-points) to 96 s (bands at 11 k-points) on 32 vCPUs (Intel Xeon), summing to 4.8 min.", "PBEsol+U single point, 6 runs (18 atoms, 12 k-points, spin-polarised): 10 to 19 s each on 4 vCPUs (Intel Xeon), summing to 96 s.", "PBEsol+U search for the lowest filling of the orbitals (18 atoms, 12 k-points, spin-polarised, light settings): 8 s on 4 vCPUs (Intel Xeon).", "Together these used 2.7 vCPU-hours."]}}